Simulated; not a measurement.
{"title": "The residual resistivity of NiAl (CsCl type) with Sn on sites of Al, 6.1 for each 100 of all its sites, which is 12% of its Al sites", "composition, at.%": {"Ni": 50.0, "Al": 43.9, "Sn": 6.1}, "the perfect crystal": "NiAl (CsCl type), Pm-3m (221)", "series": ["The residual resistivity of NiAl (CsCl type) with Sn on sites of Al", "The residual resistivity of NiAl (CsCl type) with defects, about 6 for each 100 of all the crystal's sites", "The residual resistivity of aluminides with Sn on sites of Al, about 6 for each 100 of all the crystal's sites"], "method": "The Kubo–Greenwood formula, summed by our own script on the levels and velocities of plane-wave PAW DFT in VASP 6.6.1, in r²SCAN, PBEsol and LDA, all on structures that PBEsol relaxed at 400 eV on 2×2×2 k-points. Each method has one self-consistent run on each cell, on 8 other inequivalent k-points, at 400 eV, with a Gaussian smearing of 0.1 eV and the PBE PAW datasets Al, Ni and Sn. These cells have no spin, since PBEsol, begun with parallel moments, had kept none over 0.15 μB by the end of its relaxation, though its iterations can lose weak ones. A periodic cell conducts perfectly by itself, so each one's conductivity, as a mean over directions, was summed with an added scattering rate η of 0.1 to 0.5 eV (a Lorentzian's half width), and fitted to 1/(ρ + aη) + cη. The result is the cells' mean ρ, and the extrapolation is our own. The atoms are at rest, so it leaves out phonons, as well as grain boundaries, surfaces, spin–orbit coupling and localisation beyond the cell.", "structures found by": "Three supercells of different shapes each had 106 Ni and 106 Al sites. In each, 13 random Al atoms were replaced by Sn. Each cell was shaken and relaxed on the learned potential PET-MAD, and PBEsol then relaxed its atoms and its cell. The disorder is frozen in, and wasn't annealed. We didn't calculate whether the crystal would hold so much, or would hold it in this form, so a real film may instead have other defects, clusters or a second phase.", "our tests": "We compared about 680 of our results with about 3 defects for each 100 sites, in PBEsol, with the dilute limit by another method and program, which they needn't match exactly. In hosts with ample carriers, about 530 defects with no spin gave a median of 0.99 times that limit, with four fifths between 0.78 and 1.22 times, and all between 0.3 and 2.5. Another 70 weak scatterers, whose limit is under 5 µΩ·cm, gave 0.8 to 2.3 times, and 34 that were run with spin 0.2 to 1.9. In semimetals and other hosts with few carriers, 46 gave 0.1 to 3.3 times. That leaves out the cases that we call unresolved and ten whose guests lay in another place, and no larger amount was compared. The functionals share these errors, so their spread is no bound on them.", "lab check": "This method narrowly passed its lab check on crystals. r²SCAN (or PBEsol, for three with moments) was off by a factor of 1.32 on average, where our limit for passing is 1.35, against the measured residual resistivities of 21 crystals with 2 to 26% of vacancies or solutes. It gave 0.6 to 1.3 times the measured value, but 3.5 times for one nitride whose perfect crystal is unstable. It put in the right order all ten pairs that differ only in amount, and whose measured values differ by over 20%. None had interstitials or exchanged atoms, and none was of NiAl, TiN, Ru, Mo, Rh or Ir.", "results": {"r²SCAN": {"the residual resistivity, in µΩ·cm": 4.5, "the same from each cell alone, µΩ·cm": [4.9, 4.5, 4.1], "the same from η of 0.2 to 0.6 eV, µΩ·cm": 5.4, "the same for the perfect crystal, which should give zero, µΩ·cm": 0.3, "states at the Fermi level, per eV and atom": 0.37, "the perfect crystal's states there": 0.38}, "PBEsol": {"the residual resistivity, in µΩ·cm": 4.5, "the same from each cell alone, µΩ·cm": [4.7, 4.7, 4.0], "the same from η of 0.2 to 0.6 eV, µΩ·cm": 5.3, "the same for the perfect crystal, which should give zero, µΩ·cm": 0.3, "states at the Fermi level, per eV and atom": 0.38, "the perfect crystal's states there": 0.39}, "LDA": {"the residual resistivity, in µΩ·cm": 4.5, "the same from each cell alone, µΩ·cm": [4.6, 4.9, 3.9], "the same from η of 0.2 to 0.6 eV, µΩ·cm": 5.3, "the same for the perfect crystal, which should give zero, µΩ·cm": 0.3, "states at the Fermi level, per eV and atom": 0.38, "the perfect crystal's states there": 0.39}}, "the methods' range, as % of their mean": 0, "the resistivity over the number of defects for each 100 of all the sites, µΩ·cm": {"r²SCAN": 0.73, "PBEsol": 0.73, "LDA": 0.73}, "each element's rough share of the states at the Fermi level within the atoms' spheres, in r²SCAN, %": {"Ni": 88, "Al": 8, "Sn": 4}, "the relaxed cells, in PBEsol": {"density, g/cm³": 6.62, "the perfect crystal's density, g/cm³": 6.1, "swelling over the perfect crystal with as many sites, % by volume (unsure by 0.5 points or more)": 4.2, "the largest principal strain of any cell against the perfect crystal, at equal volumes, % (unsure by up to 2 points)": 0.3, "rms move of the atoms from their sites, Å": 0.08, "shortest and typical distance from an atom of the first element to the nearest of the second, Å": {"Sn–Sn": [2.96, 3.69], "Sn–Al": [2.85, 2.89], "Sn–Ni": [2.51, 2.54], "Al–Al": [2.77, 2.83], "Al–Ni": [2.38, 2.45], "Ni–Ni": [2.7, 2.81]}}, "the first cell": {"vectors, Å": [[-0.004, -11.618, 5.796], [2.888, -5.799, -11.574], [14.475, 2.91, 2.897]], "atoms, Å": [["Al", 4.28, -10.09, -7.18], ["Al", 4.35, -15.96, -4.3], ["Al", 4.28, -13.05, -4.27], ["Al", 4.31, -13.06, -1.45], ["Al", 4.3, -10.13, -4.31], ["Al", 4.3, -10.13, -1.47], ["Al", 4.38, -10.23, 1.42], ["Al", 4.36, -10.22, 4.4], ["Al", 4.28, -7.27, -7.15], ["Al", 4.29, -7.26, -4.33], ["Al", 4.31, -7.25, -1.5], ["Al", 4.36, -7.24, 4.38], ["Al", 4.29, -4.38, -7.22], ["Al", 4.26, -4.36, -4.35], ["Al", 4.31, -4.36, -1.51], ["Al", 7.24, -10.1, -7.15], ["Al", 4.28, -13.07, 1.43], ["Al", 4.34, -1.45, -1.44], ["Al", 4.39, -1.41, 1.47], ["Al", 7.24, -16.05, -4.29], ["Al", 7.23, -13.07, -1.46], ["Al", 7.24, -10.08, -4.31], ["Al", 7.2, -10.14, -1.47], ["Al", 7.22, -10.11, 1.4], ["Al", 7.21, -10.23, 4.37], ["Al", 7.24, -7.25, -7.19], ["Al", 7.23, -7.29, -4.35], ["Al", 7.24, -7.24, -1.47], ["Al", 7.26, -7.22, 1.4], ["Al", 10.18, -13.05, -4.26], ["Al", 7.24, -4.37, -7.26], ["Al", 7.24, -4.36, -1.42], ["Al", 7.28, -4.35, 1.46], ["Al", 10.18, -10.08, -7.21], ["Al", 7.21, -1.45, -1.42], ["Al", 7.25, -1.47, 1.48], ["Al", 10.18, -7.26, -7.22], ["Al", 10.14, -4.38, -10.07], ["Al", 10.17, -13.11, -1.45], ["Al", 10.17, -10.12, -4.36], ["Al", 10.16, -10.13, 1.42], ["Al", 10.17, -7.25, -4.34], ["Al", 10.16, -7.2, -1.43], ["Al", 10.15, -7.22, 1.44], ["Al", 10.18, -7.18, 4.35], ["Al", 13.05, -13.05, -4.32], ["Al", 10.18, -4.39, -7.24], ["Al", 10.21, -4.39, -4.37], ["Al", 10.16, -4.41, -1.44], ["Al", 10.15, -4.35, 1.44], ["Al", 10.15, -4.33, 4.35], ["Al", 10.21, -1.47, -4.41], ["Al", 10.14, -1.47, 1.49], ["Al", 13.04, -7.26, -7.23], ["Al", 10.14, 1.42, 1.5], ["Al", 13.0, -13.07, -1.43], ["Al", 13.04, -10.12, -4.33], ["Al", 13.08, -10.13, -1.43], ["Al", 13.03, -10.13, 1.45], ["Al", 13.06, -10.15, 4.34], ["Al", 13.05, -7.24, -4.34], ["Al", 13.04, -7.23, -1.43], ["Al", 13.04, -7.21, 1.45], ["Al", 12.98, -7.23, 4.34], ["Al", 13.01, -7.23, 7.21], ["Al", 13.03, -4.38, -7.23], ["Al", 13.04, -4.39, -4.34], ["Al", 13.03, -4.36, -1.44], ["Al", 13.03, -4.34, 1.45], ["Al", 12.99, -4.32, 4.33], ["Al", 15.85, -10.12, -4.31], ["Al", 13.05, -1.47, -4.34], ["Al", 13.07, -1.46, -1.46], ["Al", 13.02, -1.47, 1.43], ["Al", 13.0, -1.46, 4.33], ["Al", 13.01, 1.44, 1.44], ["Al", 15.85, -4.41, -7.23], ["Al", 15.9, -10.1, -1.41], ["Al", 15.9, -10.15, 1.46], ["Al", 1.43, -13.1, 1.44], ["Al", 15.89, -7.25, -4.31], ["Al", 15.89, -7.24, -1.42], ["Al", 1.42, -10.15, -1.49], ["Al", 1.42, -10.24, 4.39], ["Al", 15.88, -4.37, -4.3], ["Al", 15.89, -4.34, -1.44], ["Al", 1.4, -7.24, -1.48], ["Al", 1.37, -7.19, 1.4], ["Al", 15.89, -1.44, -4.27], ["Al", 1.42, -4.35, -4.34], ["Al", 1.41, -4.35, -1.49], ["Al", 1.37, -4.38, 1.44], ["Al", 1.42, -1.46, -1.52], ["Ni", 17.3, -8.65, -5.8], ["Ni", 14.43, -8.73, 8.6], ["Ni", 2.87, -14.52, -5.76], ["Ni", 2.89, -14.49, -2.84], ["Ni", 2.83, -11.56, -5.71], ["Ni", 2.86, -11.6, -2.88], ["Ni", 2.9, -11.64, -0.05], ["Ni", 2.93, -11.65, 2.93], ["Ni", 2.81, -8.75, -8.63], ["Ni", 2.83, -8.72, -5.74], ["Ni", 2.85, -8.7, -2.9], ["Ni", 2.85, -8.68, -0.12], ["Ni", 2.99, -8.81, 3.02], ["Ni", 2.84, -5.83, -8.56], ["Ni", 2.84, -5.81, -5.77], ["Ni", 2.85, -5.8, -2.92], ["Ni", 2.8, -5.79, -0.08], ["Ni", 2.86, -5.7, 2.96], ["Ni", 2.87, -2.89, -5.79], ["Ni", 2.87, -2.89, -2.91], ["Ni", 2.84, -2.9, -0.14], ["Ni", 2.93, -0.01, -0.01], ["Ni", 5.79, -14.65, -5.77], ["Ni", 5.72, -14.58, -2.83], ["Ni", 5.77, -11.47, -5.75], ["Ni", 5.73, -11.55, -2.87], ["Ni", 5.73, -11.57, -0.09], ["Ni", 5.75, -11.6, 2.93], ["Ni", 5.76, -8.69, -8.53], ["Ni", 5.75, -8.68, -5.75], ["Ni", 5.77, -8.68, -2.9], ["Ni", 5.81, -8.73, -0.07], ["Ni", 5.78, -8.83, 2.93], ["Ni", 5.81, -8.84, 5.84], ["Ni", 5.8, -5.81, -8.61], ["Ni", 5.7, -5.87, -5.81], ["Ni", 5.71, -5.85, -2.86], ["Ni", 5.83, -5.81, -0.08], ["Ni", 5.81, -5.71, 2.96], ["Ni", 5.69, -2.91, -5.87], ["Ni", 5.72, -2.9, -2.85], ["Ni", 5.84, -2.86, -0.05], ["Ni", 5.84, -2.86, 2.97], ["Ni", 5.81, -0.03, 0.04], ["Ni", 8.73, -14.57, -2.84], ["Ni", 8.69, -11.48, -5.76], ["Ni", 8.7, -11.59, -2.89], ["Ni", 8.71, -11.61, -0.03], ["Ni", 8.68, -11.53, 2.84], ["Ni", 8.72, -8.67, -5.76], ["Ni", 8.67, -8.63, -2.92], ["Ni", 8.65, -8.65, 0.01], ["Ni", 8.67, -8.69, 2.76], ["Ni", 8.68, -8.72, 5.95], ["Ni", 8.7, -5.83, -8.64], ["Ni", 8.77, -5.86, -5.83], ["Ni", 8.75, -5.84, -2.87], ["Ni", 8.69, -5.79, -0.01], ["Ni", 8.73, -5.76, 2.87], ["Ni", 8.78, -2.92, -5.86], ["Ni", 8.74, -3.01, -2.91], ["Ni", 8.65, -2.95, 0.04], ["Ni", 8.71, -2.91, 2.9], ["Ni", 8.64, -0.01, 0.08], ["Ni", 11.61, -14.53, -2.87], ["Ni", 11.64, -11.56, -5.73], ["Ni", 11.65, -11.62, -2.91], ["Ni", 11.65, -11.64, 0.04], ["Ni", 11.64, -11.61, 2.82], ["Ni", 11.62, -8.69, -5.77], ["Ni", 11.66, -8.63, -2.92], ["Ni", 11.64, -8.62, 0.05], ["Ni", 11.63, -8.63, 2.84], ["Ni", 11.62, -8.66, 5.85], ["Ni", 11.6, -5.83, -8.67], ["Ni", 11.62, -5.83, -5.8], ["Ni", 11.61, -5.81, -2.89], ["Ni", 11.6, -5.79, 0.01], ["Ni", 11.58, -5.78, 2.89], ["Ni", 11.58, -5.78, 5.8], ["Ni", 11.62, -2.93, -5.81], ["Ni", 11.63, -2.97, -2.95], ["Ni", 11.63, -2.96, 0.04], ["Ni", 11.58, -2.9, 2.89], ["Ni", 11.64, -0.01, 0.05], ["Ni", 11.59, -0.02, 2.88], ["Ni", 14.43, -14.57, -2.92], ["Ni", 14.43, -11.55, -2.9], ["Ni", 14.43, -11.56, 0.06], ["Ni", 14.45, -11.6, 2.9], ["Ni", 14.47, -8.68, -5.79], ["Ni", 14.47, -8.68, -2.87], ["Ni", 14.46, -8.69, 0.02], ["Ni", 14.43, -8.73, 2.87], ["Ni", 14.41, -8.74, 5.82], ["Ni", 14.47, -5.82, -5.78], ["Ni", 14.46, -5.81, -2.86], ["Ni", 14.46, -5.79, 0.0], ["Ni", 14.43, -5.74, 2.87], ["Ni", 14.36, -5.75, 5.79], ["Ni", 14.43, -2.97, -5.74], ["Ni", 14.46, -2.91, -2.89], ["Ni", 14.46, -2.9, -0.02], ["Ni", 14.44, -2.88, 2.87], ["Ni", 14.45, 0.0, -0.02], ["Ni", 14.42, -0.04, 2.84], ["Sn", 4.32, -7.3, 1.45], ["Sn", 4.33, -4.26, 1.43], ["Sn", 7.22, -13.08, -4.33], ["Sn", 7.26, -7.27, 4.37], ["Sn", 7.22, -4.43, -4.37], ["Sn", 7.22, -13.04, 1.43], ["Sn", 10.18, -10.11, -1.45], ["Sn", 10.14, -10.08, 4.36], ["Sn", 10.15, -1.5, -1.46], ["Sn", 15.89, -13.08, -1.41], ["Sn", 1.44, -10.14, 1.46], ["Sn", 4.33, -13.05, -7.21], ["Sn", 4.31, -7.27, -10.11]]}, "run_times": ["relaxations with the learned potential PET-MAD, and not DFT, 4 runs (212 atoms): 32 to 38 s each on 4 vCPUs (AMD EPYC).", "PBEsol test for moments, in VASP, 4 runs (212 atoms): 1,789 to 2,486 s each on 32 vCPUs (AMD EPYC).", "PBEsol relaxation, in VASP, 4 runs (212 atoms): 535 to 1,812 s each on 32 vCPUs (AMD EPYC).", "r²SCAN single point with optical matrix elements, in VASP, 6 runs (212 atoms): 1,997 to 4,125 s each on 32 vCPUs (AMD EPYC, Intel Xeon).", "PBEsol single point with optical matrix elements, in VASP, 6 runs (212 atoms): 1,336 to 5,628 s each on 32 vCPUs (AMD EPYC).", "LDA single point with optical matrix elements, in VASP, 6 runs (212 atoms): 1,461 to 3,003 s each on 32 vCPUs (AMD EPYC, Intel Xeon)."]}